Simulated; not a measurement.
{"formula": "KEuSiS4", "space_group": "P2_1", "property": "band gap and magnetic moments under pressure", "method": {"name": "r²SCAN, from cells of slightly less and more volume with the shape and atoms relaxed, at 0 K", "program": "dft", "known_error": "In our tests of r²SCAN on nine mostly stiff crystals without moments, the gap's dE/d ln V was on average 1.0 eV from the measured one and its dE/dP 7 meV per GPa, though a soft crystal's error per GPa can be many times that, and those tests say nothing of a magnet's slopes."}, "notes": ["The remaining notes are on the crystal's structure and ground state.", "r²SCAN puts Eu's filled 4f levels too high, which narrows the gap of a compound of divalent Eu or closes it, and its volume can be 5% too small. It also binds trivalent Eu too weakly, by about 0.6 eV for each Eu atom beyond its usual error, in our test against measurement.", "Beside the open 4f shell of trivalent Ce, Eu or Yb, the gap in r²SCAN usually opens at the 4f levels, and was 4 to 8 times too narrow in our tests on five oxides.", "r²SCAN can choose the wrong magnetic order, or give one to a crystal that really has none."], "caution": "The crystal's structure or ground state is in some doubt; see the notes after the results.", "structure": {"cell": {"a": 6.569, "b": 6.721, "c": 8.583, "beta": 107.27}, "sites": [["K", "2a", 0.2308, 0, 0.4341], ["Eu", "2a", 0.2665, 0.0304, 0.9449], ["Si", "2a", 0.2822, 0.482, 0.1807], ["S", "2a", 0.0856, 0.4328, 0.9378], ["S", "2a", 0.0894, 0.4787, 0.3373], ["S", "2a", 0.4833, 0.7539, 0.772], ["S", "2a", 0.4654, 0.7469, 0.2064]], "relaxed_in": "r²SCAN", "starting_structure": "a measured one from the Crystallography Open Database"}, "values": {"gap_slope_with_pressure_meV_per_GPa": null, "gap_slope_with_log_volume_eV": null, "least_direct_gap_slope_with_log_volume_eV": null, "log_moment_slope_with_log_volume": 0.09, "hydrostatic_bulk_modulus_GPa": 22.0}, "ground_state": {"method": "r²SCAN", "program": "dft", "energy_above_hull_meV_per_atom": 0, "band_gap_eV": 0.06, "magnetic_order": "ferromagnetic", "kind_of_order_is_decided_in_this_method": false}, "notes_on_the_results": {"notes": ["With 1% less and more volume (steps of 0.01 in ln V), and the shape and atoms relaxed, in the same magnetic order, the pressure changes by +0.23 and −0.21 GPa, which is a bulk modulus of 22.0 GPa. Each 1% of volume changes a by 0.23%, b by 0.30% and c by 0.39%, and the angles too.", "The r²SCAN gap falls under 0.05 eV, which counts as none, when squeezed, so no slope is given. From the squeezed cell to the stretched one, the conduction bands begin 0.042, 0.054 and 0.066 eV above the top of the valence bands.", "The integral of the spin density's size, which is 0.99 μB per atom, changes by −0.09% when squeezed and by +0.09% when stretched, so d ln m/d ln V is 0.09. The net moment doesn't change.", "The remaining notes are on the crystal's structure and ground state.", "Its Eu has a moment of about 6 μB, which marks it as trivalent, or nearly so. The real trivalent ion has no moment in its ground state, since its orbital moment, which is left out here, cancels its spin. r²SCAN also puts its one empty majority-spin 4f level at or just above the Fermi level, which closes any real gap or makes it far too narrow.", "The magnetic order is undecided, since the lowest states are too close to rank with confidence."]}, "run_times": {"this_property": ["r²SCAN relaxation in a fixed cell, 9 runs (14 atoms, 240 k-points, spin-polarised): from 65 s (1 step) to 2.8 min (5 steps) on 16 vCPUs (AMD EPYC), summing to 18 min.", "r²SCAN single point with band energies, 3 runs (14 atoms, 240 k-points, bands at 195 k-points, spin-polarised): 76 s to 1.9 min each on 16 vCPUs (AMD EPYC), summing to 4.7 min.", "Together these used 6.2 vCPU-hours."]}}